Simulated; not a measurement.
{"material": "amorphous Ta₁O₁.₈₂N₀.₄₅ on 4H-SiC", "family": "amorphous insulators on GaN and silicon carbide", "design": {"channel": "4H-SiC", "host": "Ta", "guest": null, "share": 0.2, "nitrogen": 0.2}, "what": "one cell of amorphous Ta₁O₁.₈₂N₀.₄₅", "formula": "Ta30N14O54", "method": "Quenched from the melt with the learned potential PET-MAD, which also gave the vibrations, and relaxed with its cell in r²SCAN (our DFT code). The gap with vibrations is from one snapshot, so its difference from the gap at rest is noisy. A gap is at Γ. It passes over one filled level for every 20 anions, and up to as many empty ones that are spread over fewer than ten atoms. The optical permittivity is from r²SCAN in VASP.", "check_against_measurements": {"summary": "Barriers for holes were compared with 18 photoemission values from three groups, mostly of simple oxides on GaN. A change of insulator within one group's values was 0.63 eV off, against 1.03 eV for predicting no change, but among the metal oxides alone it was hardly better than predicting no change. Barriers for electrons failed the same check (1.6 eV off, no better than no change), and oxynitrides, the interface's own dipole and the other properties are unchecked.", "properties": {"barrier for holes": {"bar": "missed, with an error in a change of 0.63 eV, where 0.5 was allowed and predicting no change gives 1.03", "least_change_taken_as_resolved": "0.65 eV"}}, "failed": {"barrier for electrons": "an error in a change of 1.63 eV, against a bar of 0.50 and 1.60 for predicting no change"}}, "known_limit": "Against 12 measured cases on GaN and SiC, ten of this method's conduction edges were within about 0.8 eV, as often high as low. MgO's was about 3 eV too low, and that of an oxide of Al and Ti 1.5 eV too high. So a change in the barrier for electrons between insulators was no better than predicting none.", "caveats": ["By our own rule, a cell is partly crystallised if its cations' strongest Bragg peak is over half a perfect crystal's. Glassy ones have 0.15 to 0.4 of it, and some lie between.", "The hybrid's gaps of these glasses can miss those of real films by about 2 eV either way. Silica's is 9.9 eV against a measured 8.9 (Afanas'ev and Stesmans, 2000), and MgO's barriers on GaN are 2.3 eV for holes and 0.1 for electrons, against a measured 1.2 and 2.8 (Supardan and colleagues, 2019)."], "quench_ps": 13.8, "partly_crystallised": false, "density_g_cm3": 7.225, "optical_permittivity_zz": 4.585, "gap_ev": {"r2scan": 3.142, "hse06": 3.971, "dielectric_dependent_pbe0": 4.472, "dielectric_dependent_pbe0_with_vibrations": 4.113}, "cations": {"Ta": {"anions_around": 5.467, "median_bond_angstrom": 1.968}}, "largest_force_left_ev_angstrom": 0.062, "structure_from_learned_potential": {"lattice_angstrom": [[11.348, 0.0, 0.0], [0.0, 11.348, 0.0], [0.0, 0.0, 11.348]], "sites_fractional": [["N", 0.1241, 0.7162, 0.3745], ["Ta", 0.7686, 0.2739, 0.3023], ["Ta", 0.2613, 0.002, 0.2535], ["Ta", 0.0543, 0.5117, 0.1214], ["O", 0.0011, 0.4349, 0.7685], ["O", 0.4704, 0.4975, 0.6209], ["O", 0.791, 0.4279, 0.3532], ["Ta", 0.8387, 0.0506, 0.9485], ["Ta", 0.8024, 0.2456, 0.6083], ["O", 0.5819, 0.9219, 0.7412], ["O", 0.408, 0.0678, 0.6105], ["N", 0.2298, 0.9667, 0.0723], ["Ta", 0.0533, 0.0657, 0.6979], ["Ta", 0.6792, 0.7814, 0.7748], ["N", 0.61, 0.2191, 0.2828], ["O", 0.812, 0.1736, 0.4225], ["O", 0.229, 0.4297, 0.6776], ["O", 0.5876, 0.7275, 0.8984], ["Ta", 0.2253, 0.6073, 0.4386], ["O", 0.5122, 0.4292, 0.3553], ["Ta", 0.263, 0.1446, 0.5472], ["Ta", 0.9848, 0.7921, 0.3259], ["O", 0.3918, 0.2766, 0.5333], ["O", 0.0722, 0.5151, 0.5121], ["N", 0.8744, 0.6879, 0.4115], ["O", 0.6484, 0.4222, 0.1386], ["O", 0.4829, 0.8507, 0.5197], ["O", 0.671, 0.0608, 0.1174], ["N", 0.9206, 0.3507, 0.5433], ["Ta", 0.3655, 0.587, 0.0257], ["O", 0.2396, 0.4507, 0.3626], ["O", 0.8016, 0.5481, 0.5633], ["Ta", 0.4762, 0.7806, 0.3677], ["O", 0.1068, 0.3561, 0.1986], ["N", 0.1186, 0.2133, 0.6931], ["O", 0.751, 0.462, 0.9108], ["Ta", 0.5822, 0.0417, 0.2584], ["O", 0.1561, 0.279, 0.4859], ["O", 0.8879, 0.2498, 0.191], ["N", 0.9524, 0.7797, 0.1587], ["O", 0.6829, 0.1007, 0.6124], ["Ta", 0.4965, 0.3446, 0.1961], ["O", 0.9088, 0.9316, 0.3945], ["O", 0.8954, 0.2329, 0.9634], ["O", 0.3606, 0.2701, 0.2604], ["Ta", 0.5543, 0.0991, 0.9835], ["O", 0.6593, 0.3269, 0.5565], ["O", 0.4264, 0.0543, 0.206], ["Ta", 0.0701, 0.371, 0.6246], ["O", 0.9079, 0.0932, 0.601], ["O", 0.7219, 0.6856, 0.0632], ["Ta", 0.9019, 0.392, 0.8935], ["N", 0.2692, 0.6572, 0.5963], ["O", 0.6373, 0.6702, 0.6676], ["O", 0.3843, 0.7539, 0.0407], ["O", 0.3757, 0.6515, 0.3629], ["N", 0.7611, 0.8565, 0.5911], ["N", 0.2698, 0.1114, 0.3902], ["Ta", 0.7367, 0.6978, 0.5192], ["N", 0.9387, 0.5645, 0.0027], ["O", 0.1558, 0.0104, 0.5794], ["N", 0.6357, 0.996, 0.4175], ["O", 0.3356, 0.8793, 0.3292], ["O", 0.1394, 0.1527, 0.2183], ["Ta", 0.6416, 0.5334, 0.0178], ["Ta", 0.5511, 0.7881, 0.0695], ["Ta", 0.5109, 0.3818, 0.5103], ["O", 0.8226, 0.2936, 0.7608], ["N", 0.5569, 0.851, 0.228], ["Ta", 0.7937, 0.9944, 0.4954], ["O", 0.7864, 0.8982, 0.9712], ["O", 0.1632, 0.9972, 0.8176], ["Ta", 0.5501, 0.9881, 0.5931], ["O", 0.5144, 0.2405, 0.0618], ["Ta", 0.2113, 0.2898, 0.3213], ["O", 0.8254, 0.7235, 0.8319], ["Ta", 0.9135, 0.5168, 0.4364], ["O", 0.3097, 0.5932, 0.8649], ["O", 0.521, 0.6212, 0.1197], ["Ta", 0.0309, 0.2201, 0.0974], ["N", 0.9706, 0.0481, 0.0692], ["O", 0.9848, 0.5324, 0.2701], ["O", 0.5237, 0.9357, 0.9941], ["O", 0.1079, 0.9213, 0.26], ["O", 0.4047, 0.1085, 0.8967], ["O", 0.9257, 0.0289, 0.8162], ["Ta", 0.8843, 0.7257, 0.9955], ["O", 0.038, 0.3757, 0.0086], ["O", 0.3865, 0.4463, 0.1216], ["O", 0.1994, 0.5838, 0.0894], ["Ta", 0.2495, 0.065, 0.9376], ["Ta", 0.3298, 0.5521, 0.7022], ["Ta", 0.0596, 0.9062, 0.0872], ["O", 0.6861, 0.1199, 0.8909], ["O", 0.1641, 0.1946, 0.9825], ["O", 0.0243, 0.8192, 0.949], ["O", 0.6147, 0.6857, 0.4115], ["O", 0.5036, 0.505, 0.9356]]}, "structure_after_r2scan": {"lattice_angstrom": [[11.085, -0.026, 0.043], [-0.026, 11.844, 0.139], [0.043, 0.139, 11.36]], "sites_fractional": [["N", 0.1294, 0.7064, 0.3605], ["Ta", 0.7672, 0.2724, 0.3229], ["Ta", 0.2617, 0.0115, 0.261], ["Ta", 0.0536, 0.5111, 0.12], ["O", 0.9989, 0.4089, 0.7649], ["O", 0.4825, 0.4792, 0.6161], ["O", 0.7924, 0.4274, 0.3535], ["Ta", 0.8303, 0.049, 0.9578], ["Ta", 0.8033, 0.227, 0.603], ["O", 0.5733, 0.9181, 0.7395], ["O", 0.4039, 0.0663, 0.6083], ["N", 0.2272, 0.9909, 0.0818], ["Ta", 0.0571, 0.0629, 0.7047], ["Ta", 0.6847, 0.7883, 0.7688], ["N", 0.6139, 0.2147, 0.2808], ["O", 0.8183, 0.1578, 0.4252], ["O", 0.2321, 0.423, 0.6806], ["O", 0.5865, 0.7501, 0.8984], ["Ta", 0.2343, 0.598, 0.4183], ["O", 0.5094, 0.4177, 0.3491], ["Ta", 0.2602, 0.1454, 0.5486], ["Ta", 0.9891, 0.7933, 0.3321], ["O", 0.3927, 0.27, 0.5321], ["O", 0.0701, 0.5053, 0.5111], ["N", 0.8784, 0.6845, 0.4171], ["O", 0.6516, 0.4302, 0.1393], ["O", 0.4788, 0.8522, 0.518], ["O", 0.6792, 0.0621, 0.114], ["N", 0.9177, 0.3373, 0.5459], ["Ta", 0.372, 0.5856, 0.0162], ["O", 0.2394, 0.4475, 0.3499], ["O", 0.7892, 0.5405, 0.5559], ["Ta", 0.4751, 0.7885, 0.3623], ["O", 0.1046, 0.3524, 0.1902], ["N", 0.1239, 0.2057, 0.6852], ["O", 0.7694, 0.4702, 0.916], ["Ta", 0.5908, 0.0406, 0.2578], ["O", 0.1593, 0.2822, 0.4818], ["O", 0.8777, 0.251, 0.2012], ["N", 0.9397, 0.8046, 0.1717], ["O", 0.6821, 0.0864, 0.6108], ["Ta", 0.5031, 0.3419, 0.1854], ["O", 0.9196, 0.9238, 0.412], ["O", 0.882, 0.2226, 0.9664], ["O", 0.3577, 0.271, 0.2456], ["Ta", 0.5482, 0.0973, 0.9875], ["O", 0.6664, 0.303, 0.5277], ["O", 0.4321, 0.0588, 0.2081], ["Ta", 0.0746, 0.3647, 0.6165], ["O", 0.9087, 0.0842, 0.6064], ["O", 0.7213, 0.6964, 0.0662], ["Ta", 0.8843, 0.3643, 0.8786], ["N", 0.2805, 0.6334, 0.5782], ["O", 0.6445, 0.6679, 0.6787], ["O", 0.3779, 0.7485, 0.0376], ["O", 0.3794, 0.6593, 0.3432], ["N", 0.7581, 0.8496, 0.5954], ["N", 0.2642, 0.1191, 0.3885], ["Ta", 0.7348, 0.6917, 0.524], ["N", 0.9499, 0.6019, 0.0283], ["O", 0.1606, 0.0096, 0.5869], ["N", 0.6409, 0.9912, 0.4155], ["O", 0.3369, 0.8898, 0.3335], ["O", 0.1287, 0.1586, 0.2211], ["Ta", 0.6559, 0.5454, 0.0247], ["Ta", 0.5436, 0.791, 0.0629], ["Ta", 0.5145, 0.3701, 0.5034], ["O", 0.8006, 0.2793, 0.7569], ["N", 0.5579, 0.8541, 0.2246], ["Ta", 0.7976, 0.9857, 0.502], ["O", 0.7809, 0.9025, 0.9824], ["O", 0.1654, 0.0051, 0.8288], ["Ta", 0.5435, 0.9812, 0.5916], ["O", 0.5252, 0.2404, 0.0593], ["Ta", 0.2087, 0.2886, 0.3136], ["O", 0.8312, 0.7434, 0.8388], ["Ta", 0.9108, 0.5175, 0.4332], ["O", 0.3218, 0.5892, 0.8537], ["O", 0.5229, 0.6248, 0.1144], ["Ta", 0.0172, 0.2263, 0.1015], ["N", 0.9624, 0.0564, 0.08], ["O", 0.9886, 0.528, 0.2724], ["O", 0.5112, 0.9418, 0.0026], ["O", 0.1101, 0.9254, 0.2714], ["O", 0.3993, 0.1232, 0.9013], ["O", 0.925, 0.0341, 0.8257], ["Ta", 0.8878, 0.7464, 0.0052], ["O", 0.9967, 0.3857, 0.0159], ["O", 0.4002, 0.4437, 0.1052], ["O", 0.2076, 0.5713, 0.0817], ["Ta", 0.2403, 0.085, 0.9443], ["Ta", 0.3399, 0.5397, 0.6934], ["Ta", 0.0558, 0.9236, 0.1016], ["O", 0.6772, 0.1103, 0.8865], ["O", 0.1472, 0.2097, 0.9793], ["O", 0.0311, 0.8396, 0.9649], ["O", 0.6125, 0.6927, 0.4174], ["O", 0.5264, 0.5218, 0.9288]]}, "run_times": ["r²SCAN and HSE06 on the channel's crystal in our DFT code (8 atoms): 8 s on 16 vCPUs (Intel Xeon).", "melt, quench and vibrations of the glass with PET-MAD, 6 runs (98 atoms): 875 to 1,927 s each on 4 vCPUs (AMD EPYC, Intel Xeon).", "r²SCAN relaxation of the glass in our DFT code, 6 runs (98 atoms): 231 to 606 s each on 16 vCPUs (AMD EPYC, Intel Xeon).", "levels of the glass in our DFT code, once with HSE06 and twice with dielectric-dependent PBE0, 6 runs (98 atoms): 158 to 317 s each on 16 vCPUs (AMD EPYC).", "melt and quench of the insulator on the channel with PET-MAD, 10 runs (274 atoms): 662 to 1,821 s each on 16 vCPUs (AMD EPYC, Intel Xeon).", "r²SCAN relaxation of the stack in our DFT code, 10 runs (370 atoms): 206 to 547 s each on 16 vCPUs (AMD EPYC, Intel Xeon)."]}